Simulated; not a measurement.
{"formula": "CsMnCl3·2H2O", "space_group": "Pcca", "property": "effective masses", "method": {"name": "r²SCAN+U without spin–orbit coupling or phonons, as the bare bands' conductivity masses, averaged over each edge's carriers at 300 K", "program": "The DFT code and BoltzTraP2 26.3.1"}, "notes": ["A carrier's mass is the harmonic mean over directions.", "The distance to the next band is the least at one k-point, among the states within 0.1 eV of the edge.", "The moments are held in their order, which a real crystal may have lost at 300 K. Another order, even of nearly the same energy, can halve or double a heavy mass.", "Values are capped at 50 mₑ. A heavier mass is only rough, and the interpolation's noise can make it far too light.", "These masses can depend strongly on the U, and with the same U two codes differed by a quarter in one of our tests. Real carriers in such a crystal may hop as small polarons, which are left out.", "Coordinates of k are in the reciprocal axes of the conventional cell.", "The remaining notes are on the crystal's structure and ground state.", "In our tests on five chlorides and bromides, the gap in r²SCAN with a U was up to 1.5 eV too narrow.", "r²SCAN+U can choose the wrong magnetic order, or give one to a crystal that really has none."], "caution": "Some of these results are doubtful; see the notes after them.", "values": {"electron_mass_mₑ": 0.46, "electron_masses_by_direction_mₑ": {"along a": 0.41, "along c": 0.49, "along b": 0.5}, "electron_density_of_states_mass_mₑ": 0.45, "effective_density_of_conduction_states_at_300_K_per_cm3": 7.5e+18, "conduction_bottom_at": "Γ", "distance_to_the_next_conduction_band_of_its_spin_eV": 0.18, "hole_mass_mₑ": 19, "hole_masses_by_direction_mₑ": {"along b": 7.1, "along c": "over 50", "along a": "over 50"}, "hole_density_of_states_mass_mₑ": 15, "effective_density_of_valence_states_at_300_K_per_cm3": 1.5e+21, "valence_top_at": "zone-boundary point k = (0, 0, 0.5)", "distance_to_the_next_valence_band_of_its_spin_eV": 0.0}, "structure": {"cell": {"a": 9.053, "b": 7.314, "c": 11.481}, "sites": [["Cs", "4d", 0.25, 0, 0.1482], ["Mn", "4c", 0, 0.4711, 0.25], ["O", "8f", 0.0705, 0.312, 0.87], ["H", "8f", 0.0227, 0.3069, 0.9462], ["H", "8f", 0.1766, 0.3016, 0.8847], ["Cl", "4e", 0.25, 0.5, 0.1499], ["Cl", "8f", 0.0896, 0.2268, 0.3915]], "relaxed_in": "r²SCAN+U (U = 1.7 eV on Mn)", "starting_structure": "a measured one from the Crystallography Open Database"}, "ground_state": {"method": "r²SCAN+U", "program": "dft", "energy_above_hull_meV_per_atom": 0, "magnetic_order": "antiferromagnetic"}, "notes_on_the_results": {"notes": ["Holes, whose edge lies at the zone-boundary point k = (0, 0, 0.5): 7.06 mₑ along b, 87 along c and 110 along a, with a harmonic mean of 18.5. Their density-of-states mass, with all bands and valleys, is 15.3 mₑ. Two bands of one spin meet at the edge, to within 5 meV."], "on_the_method": {"known_error": "We have no test on magnets or on bands as narrow as its holes', whose masses depend strongly on the functional and the U, and whose real carriers often hop as small polarons."}}, "run_times": {"this_property": ["r²SCAN+U single point with band energies, 6 runs (44 atoms, 60 k-points, spin-polarised): from 72 s (bands at 20 k-points) to 6.6 min (bands at 320 k-points) on 16 vCPUs (AMD EPYC), summing to 19 min.", "BoltzTraP2, band interpolation and Boltzmann transport (44 atoms, 22 bands, 167 irreducible k-points): 12 s on 4 vCPUs (AMD EPYC).", "Together these used 5.2 vCPU-hours."]}}